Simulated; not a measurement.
{"formula": "Sr4Al6WO16", "space_group": "I-43m", "property": "surface energy and band edges", "of": {"face": "(1 1 0)", "terminations": ["2 Al, with O at 0.45 Å beneath it as cut", "O, with Sr2WO4 at 1.45 Å beneath it as cut"]}, "method": {"name": "r²SCAN on a slab", "program": "dft"}, "notes": ["The cut breaks 7.8 Sr–O (2.41 to 2.71 Å) and 3.1 Al–O (1.74 Å) bonds per nm², for the two new faces together.", "The slab's two sides differ, so its energy and stress are their means, and any pair of numbers is in the order of the terminations.", "The slab is bare and stoichiometric. A learned potential (PET-OMat) chose its cut.", "The values leave out spin–orbit coupling.", "The remaining notes are on the crystal's structure and ground state.", "In a wide-gap oxide of Ti, V, Nb, Ta, Mo or W, the gap in r²SCAN is typically 0 to 15% below the measured edge of absorption, by our tests."], "caution": "Some of these results are doubtful; see the notes after them.", "structure": {"cell": {"a": 9.533}, "sites": [["Sr", "8c", 0.2469, 0.2469, 0.2469], ["Al", "12d", 0.25, 0.5, 0], ["W", "2a", 0, 0, 0], ["O", "8c", 0.3927, 0.3927, 0.3927], ["O", "24g", 0.1583, 0.1583, 0.4965]], "relaxed_in": "r²SCAN", "starting_structure": "a calculated one from the Materials Project", "slab": {"atoms": 81, "thickness_A": 20.2, "surface_cell": {"a": 8.26, "b": 8.26, "gamma": 109.5}}}, "values": {"mean_surface_energy_J_per_m2": null, "ionisation_energy_eV": null, "electron_affinity_eV": null}, "ground_state": {"method": "r²SCAN", "program": "dft", "energy_above_hull_meV_per_atom": 22, "magnetic_order": "none"}, "notes_on_the_results": {"notes": ["As cut, the slab has an electric field inside, from a polar cut or from charge that passes between its sides, and it wasn't relaxed. Another termination of this face needn't have one. Such a field tilts a slab's levels, and makes its energy depend on its thickness. So its figures are unreliable, and none is given as a value."], "on_the_method": {"known_error": "None applies, since it gives no value."}}, "run_times": {"this_property": ["The learned potential PET-OMat, first guess at the structure, which DFT may not use (27 atoms): 8 s on 4 vCPUs (AMD EPYC).", "The learned potential PET-OMat, screening and relaxations of candidate slabs, 4 runs: from 4.7 min (at most 128 atoms, 1 face) to 9.5 min (at most 128 atoms, 6 faces) on 16 vCPUs, summing to 29 min.", "r²SCAN single point, 16 runs: from 11 s (27 atoms, 42 k-points) to 8.6 min (135 atoms, 35 k-points, cell with vacuum) on 16 vCPUs, summing to 30 min.", "r²SCAN single point, 2 runs (27 atoms): 21 s (54 k-points) and 45 s (36 k-points) on 4 vCPUs (Intel Xeon).", "r²SCAN relaxation in a fixed cell, 4 runs (4 k-points, cell with vacuum): from 28 s (81 atoms, 8 steps) to 2.6 min (81 atoms, 9 steps) on 16 vCPUs, summing to 4.7 min.", "r²SCAN single point with band energies (81 atoms, 9 k-points, bands at 20 k-points, cell with vacuum): 65 s on 16 vCPUs (AMD EPYC).", "r²SCAN single point with band energies (27 atoms, 3×3×3 k-mesh, bands at 1 k-point): 17 s on 4 vCPUs (Intel Xeon).", "HSE06 single point (27 atoms, 3×3×3 k-mesh): 29 s on 16 vCPUs (Intel Xeon).", "Together these used 18 vCPU-hours.", "These runs were for 6 cuts of its faces together."]}}